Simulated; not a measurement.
{"formula": "Pd3PtSi2", "space_group": "Pmc2_1", "property": "electric field gradients and quadrupole couplings", "method": {"name": "r²SCAN", "program": "our DFT code", "known_error": "These runs use's own PAW data, which differ from the ground state's."}, "notes": ["The gradients are for atoms at rest. Vzz is the tensor's principal value of largest size. A coupling is the size of eQVzz/h, for the isotope's tabulated quadrupole moment Q (Stone, IAEA, INDC(NDS)-0833, 2021). A site's number counts its element's sites in the structure's order.", "Spin–orbit coupling is left out, which can move the gradients at and beside Pt. In our tests it moved some heavy elements' by next to nothing, and Bi's in Bi₂Se₃ by over half.", "We haven't compared a gradient at Pt with measurement, so the known error doesn't cover it."], "caution": "Some of these results are doubtful; see the notes after them.", "structure": {"cell": {"a": 3.707, "b": 7.323, "c": 6.306}, "sites": [["Pd", "2a", 0, 0.0863, 0], ["Pd", "2a", 0, 0.3229, 0.3979], ["Pd", "2b", 0.5, 0.1777, 0.6714], ["Pt", "2b", 0.5, 0.3993, 0.0603], ["Si", "2a", 0, 0.3735, 0.7881], ["Si", "2b", 0.5, 0.127, 0.2848]], "relaxed_in": "r²SCAN", "starting_structure": "a calculated one from the Alexandria database"}, "values": {"sites": {"Pd1": {"Vzz_1e21_V_per_m2": -1.55, "asymmetry": 0.89, "isotope": "105Pd", "quadrupole_coupling_size_MHz": 24.7, "highest_NQR_line_MHz": 6.67}, "Pd2": {"Vzz_1e21_V_per_m2": 2.81, "asymmetry": 0.63, "isotope": "105Pd", "quadrupole_coupling_size_MHz": 44.8, "highest_NQR_line_MHz": 12.6}, "Pd3": {"Vzz_1e21_V_per_m2": 3.18, "asymmetry": 0.4, "isotope": "105Pd", "quadrupole_coupling_size_MHz": 50.7, "highest_NQR_line_MHz": 14.8}, "Pt": {"Vzz_1e21_V_per_m2": -2.58, "asymmetry": 0.57, "Vzz_axis": "at 83° to its shortest bond (to Si)"}, "Si1": {"Vzz_1e21_V_per_m2": -1.74, "asymmetry": 0.53}, "Si2": {"Vzz_1e21_V_per_m2": -1.43, "asymmetry": 0.41}}}, "ground_state": {"method": "r²SCAN", "program": "our DFT code", "energy_above_hull_meV_per_atom": 51, "magnetic_order": "none"}, "notes_on_the_results": {"notes": ["At Pt, a coarser mesh of k-points changes the gradient by 20%.", "By Löwdin's projections in our DFT code, Pt's d orbitals hold 9.06 electrons, and dxy + dx²−y² − (dxz + dyz)/2 − dz² is −0.06, with z along the axis of Vzz. These counts move charge from anions to cations, so they compare only between sites with like neighbours, and to about 0.03 electron. A positive imbalance makes Vzz more positive, but uneven p orbitals, which aren't counted, often outweigh it.", "The gradient at Pd1, Pd2, Pd3 and Pt is what is left of large parts that cancel. In our repeats of gradients over 0.3 × 10²¹ V/m² that passed our other checks, our DFT code's and VASP's sizes differed by over a quarter at 3 of 36 sites of Pd.", "At Pd1, Pd2, Pd3, Si1 and Si2, a coarser mesh of k-points may change the gradient by up to a quarter, or by 0.04 × 10²¹ V/m² where it is small.", "Where the asymmetry is near 1, Vzz's sign and axis say little."]}, "run_times": {"this_property": ["Our DFT code, r²SCAN single point with electric field gradients (12 atoms, 1,008 k-points): 70 s on 4 vCPUs (Intel Xeon).", "Our DFT code, r²SCAN single point with electric field gradients on a coarser k-mesh as a check (12 atoms, 500 k-points): 41 s on 4 vCPUs (Intel Xeon).", "Our DFT code, r²SCAN single point (12 atoms, 500 k-points): 52 s on 4 vCPUs (AMD EPYC).", "Together these used 11 vCPU-minutes."]}}